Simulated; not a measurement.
{"formula": "Pm2O3", "space_group": "Ia-3", "property": "lattice thermal conductivity", "of": {"temperature_K": 300}, "method": {"name": "the phonons' Boltzmann equation with three-phonon, four-phonon and isotope scattering, and wave-like tunnelling between branches, on forces from r²SCAN", "program": "Our DFT code, phono3py 4.13 and FourPhonon 1.3, with our own scripts for the force constants", "known_error": "In our test of r²SCAN near 300 K on 44 crystals that are bonded in three dimensions, it lay typically 13% above single crystals' measured values and 50% above polycrystals', and one in ten was off by a factor of 2."}, "notes": ["The conductivity is a mean over directions, for the perfect lattice as it is at 0 K, whether or not that survives to this temperature.", "The force constants were fitted to the forces in 36 randomly displaced supercells, with Born charges found by perturbation theory in our DFT code with r²SCAN.", "The strongest bonds set the cubic forces' share, which says little of a loosely held atom.", "The carriers' medians are weighted by the heat that each mode carries, and that of the free path needn't be the product of the other two. These medians follow whichever modes still carry the heat, so more scattering can raise them.", "Branches are counted from the lowest at each wavevector.", "The phonons' mesh has 125 wavevectors, and a listed mode's share of the heat is that of all its equivalent wavevectors together. The modes nearest Γ also stand for the longer waves that the mesh misses, so their shares, and those of the lowest frequencies, depend on the mesh.", "Tunnelling between branches is in the conductivity, and is left out of the shares of the heat and of the medians.", "The 4f levels of Pm, which scatter phonons and hold heat in a real crystal, are left out.", "An element's sites are numbered in the order in which the structure lists them.", "Pm is taken as one isotope, and the defects that radioactive decay leaves in a real crystal, which lower its conductivity, are left out.", "Wavevectors q are in the reciprocal axes of the conventional cell.", "Our tests of these vibrations against measurement had no crystal with a partly filled 4f shell in the core.", "The remaining notes are on the crystal's structure and ground state.", "Pm is calculated as trivalent, with its 4f electrons held in the core, so their moment and levels are left out. Its PAW file is pslibrary's, regenerated with an added f projector that was set by agreement with VASP.", "The gap in r²SCAN is usually too narrow, but the 4f levels that are left out, above all Pr's and Tb's, can really lie inside a wide gap, and make the real one narrower still."], "structure": {"cell": {"a": 11.032}, "sites": [["Pm", "8a", 0, 0, 0], ["Pm", "24d", 0.2811, 0, 0.25], ["O", "48e", 0.1001, 0.1407, 0.6288]], "relaxed_in": "r²SCAN", "starting_structure": "a calculated one from the Materials Project"}, "values": {"conductivity_W_per_m_K": 10, "isotopically_pure_conductivity_W_per_m_K": 10, "conductivity_in_100_nm_grains_W_per_m_K": 4.9, "frequency_below_which_heat_is_carried_in_100_nm_grains_cm-1": {"50%": 65, "90%": 140}, "percent_of_heat_by_the_lowest_three_branches_in_100_nm_grains": 53, "lattice_thermal_diffusivity_mm2_per_s": 5.1, "isochoric_heat_capacity_MJ_per_m3_K": 2.06, "heat_carriers": {"median_free_path_nm": 160, "median_speed_km_per_s": 2.7, "median_lifetime_ps": 48, "percent_of_heat_capacity_that_carries_half_the_heat": 0.57}, "frequency_below_which_heat_is_carried_cm-1": {"50%": 45, "90%": 107}, "percent_of_heat_by_frequency_cm-1": {"0 to 40": 34, "40 to 60": 35, "60 to 80": 12, "80 to 100": 7, "100 to 120": 4, "120 to 140": 3, "over 140": 5}, "percent_of_heat_by_branch": {"1": 30, "2": 23, "3": 23, "4": 1, "5": 2, "6": 5, "7 to 120": 17}, "modes_that_carry_the_most_heat": [{"branch": 3, "at": "q = (1/5, 1/5, 0)", "equivalent_wavevectors": 12, "frequency_cm-1": 48, "speed_km_per_s": 5.4, "lifetime_ps": 51, "percent_of_heat": 16.3}, {"branch": 1, "at": "q = (1/5, 1/5, 0)", "equivalent_wavevectors": 12, "frequency_cm-1": 22, "speed_km_per_s": 2.5, "lifetime_ps": 190, "percent_of_heat": 13.3}, {"branch": 2, "at": "q = (1/5, 1/5, 0)", "equivalent_wavevectors": 12, "frequency_cm-1": 26, "speed_km_per_s": 3.1, "lifetime_ps": 90, "percent_of_heat": 9.3}, {"branch": 1, "at": "q = (2/5, 1/5, 1/5)", "equivalent_wavevectors": 24, "frequency_cm-1": 40, "speed_km_per_s": 2.7, "lifetime_ps": 58, "percent_of_heat": 6.8}, {"branch": 2, "at": "q = (2/5, 1/5, 1/5)", "equivalent_wavevectors": 24, "frequency_cm-1": 41, "speed_km_per_s": 2.6, "lifetime_ps": 48, "percent_of_heat": 5.2}, {"branch": 3, "at": "q = (2/5, 0, 0)", "equivalent_wavevectors": 6, "frequency_cm-1": 65, "speed_km_per_s": 5.2, "lifetime_ps": 38, "percent_of_heat": 4.6}, {"branch": 6, "at": "q = (2/5, 1/5, 1/5)", "equivalent_wavevectors": 24, "frequency_cm-1": 80, "speed_km_per_s": 3.7, "lifetime_ps": 17, "percent_of_heat": 3.7}, {"branch": 1, "at": "q = (2/5, 0, 0)", "equivalent_wavevectors": 6, "frequency_cm-1": 36, "speed_km_per_s": 2.9, "lifetime_ps": 57, "percent_of_heat": 2.2}], "heat_capacity_weighted_anharmonic_linewidth_percent_of_frequency": 1.6, "cubic_forces_at_classical_thermal_displacements_percent_of_harmonic": 15, "four_phonon_percent_of_heat_carrying_phonons_scattering": 3, "tunnelling_percent_of_conductivity": 7}, "ground_state": {"method": "r²SCAN", "program": "our DFT code", "energy_above_hull_meV_per_atom": 0, "magnetic_order_without_4f_moments": "none"}, "notes_on_the_results": {"notes": ["The conductivity would be 3% higher without four-phonon scattering, and 1% higher in the relaxation-time approximation.", "Our own correction for the longest sound waves, which phono3py's mesh samples poorly, gives 19% of the conductivity.", "The grains' walls are taken to scatter every phonon. The conductivity in grains includes 0.73 W/(m K) of tunnelling, which was calculated again with the walls' scattering added to the modes' widths.", "Tunnelling isn't calculated again for the mean values without four-phonon scattering and with one isotope of each element, but is held at 0.73 W/(m K).", "By the fitted force constants, the lowest optical mode at Γ is 79 cm⁻¹, with 95% of its kinetic energy on Pm (71% on Pm1 and 25% on Pm2); and the lowest mode of the waves that double the cell, at N, is 52 cm⁻¹, moving the atoms mostly across the wavevector, with 89% of its kinetic energy on Pm (63% on Pm2 and 26% on Pm1) and 11% on O. A mode can be low because its atoms are heavy, so these shares needn't show which atom is held most loosely.", "A separate calculation of its harmonic spectrum, by frozen waves, found no imaginary mode at its own wavevectors."]}, "run_times": {"this_property": ["Drawing of randomly displaced supercells: 3 s on 4 vCPUs (AMD EPYC).", "Our DFT code, r²SCAN single point, 40 runs: from 17 s (120 atoms, 2 k-points) to 83 s (200 atoms, 4 k-points) on 16 vCPUs (AMD EPYC), summing to 26 min.", "Our DFT code, r²SCAN DFPT permittivity and Born charges with their ground state (40 atoms, 3×3×3 k-mesh): 1.8 min on 16 vCPUs (AMD EPYC).", "phono3py and FourPhonon, phonon Boltzmann transport with three-phonon scattering and randomly sampled four-phonon processes, after a fit of force constants to given forces (40 atoms, 125 three-phonon q-points): 3.2 min on 16 vCPUs (AMD EPYC).", "Together these used 8.2 vCPU-hours."]}}